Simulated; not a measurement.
{"formula": "BiSbO4", "space_group": "C2/c", "property": "dielectric response", "method": {"name": "r²SCAN perturbation theory, at 0 K", "program": "dft", "known_error": "In our tests of r²SCAN on salts of Pb or Bi, without spin–orbit coupling, the static permittivity was typically 17% from the measured one and up to 68% (12 crystals), and no electronic permittivity under 10 was compared with a measurement."}, "notes": ["The indices and the reflectance, at normal incidence, hold well below the gap and above the vibrations, and the polarisability is by Clausius and Mossotti's relation. A single permittivity is a mean over directions, and the single index and the reflectance follow from the mean electronic permittivity. The principal indices are listed lowest first, and the birefringence is their spread.", "Tensors have x along a and y in the plane of a and b, and a Born tensor is that of the atom at its site's listed position, with a row for each direction of the field. An element's sites are numbered in the structure's order.", "The listed frequencies are harmonic, at Γ and transverse, with each degenerate set given once. Stability away from Γ wasn't calculated.", "The remaining notes are on the crystal's structure and ground state.", "With spin–orbit coupling a gap in r²SCAN is usually too narrow, so it needn't be nearer the real one than the gap without."], "structure": {"cell": {"a": 12.055, "b": 4.917, "c": 5.508, "beta": 104.95}, "sites": [["Bi", "4e", 0, 0.2379, 0.25], ["Sb", "4c", 0.25, 0.25, 0], ["O", "8f", 0.0963, 0.0921, 0.9614], ["O", "8f", 0.1879, 0.46, 0.6829]], "relaxed_in": "r²SCAN", "starting_structure": "a measured one from the Crystallography Open Database"}, "values": {"static_permittivity": 19.8, "electronic_permittivity": 4.95, "ionic_permittivity": 14.9, "refractive_index": 2.23, "principal_refractive_indices": [2.176, 2.211, 2.288], "birefringence": 0.112, "reflectance_below_the_gap": 0.144, "electronic_polarisability_Å3_per_formula_unit": 10.7, "static_permittivity_tensor": [[22.7, 0, -2.9], [0, 14.6, 0], [-2.9, 0, 22.2]], "electronic_permittivity_tensor": [[5.16, 0, -0.15], [0, 4.74, 0], [-0.15, 0, 4.96]], "born_charges_e": [{"site": "Bi", "mean": 4.42, "tensor": [[4.71, 0, -0.4], [0, 4.05, 0], [-0.3, 0, 4.48]]}, {"site": "Sb", "mean": 5.3, "tensor": [[5.69, 0.08, 0], [0.08, 5.06, -0.83], [-0.15, -0.16, 5.14]]}, {"site": "O1", "mean": -2.49, "tensor": [[-2.98, -0.6, 0.17], [-0.64, -2.21, -0.52], [0.17, -1.02, -2.27]]}, {"site": "O2", "mean": -2.37, "tensor": [[-2.23, -0.03, 0.03], [-0.04, -2.34, 0.63], [0.06, 0.78, -2.54]]}], "infrared_active_frequencies_cm-1": [78, 122, 155, 203, 211, 257, 263, 273, 283, 332, 373, 396, 419, 513, 622, 633, 666, 702], "permittivity_that_each_adds": [2.48, 0.44, 3.7, 1.55, 0.02, 2.17, 0.06, 0.02, 0.6, 0.12, 1.52, 0.05, 1.15, 0.03, 0.36, 0.42, 0.2, 0.02], "other_optical_frequencies_cm-1": [59, 136, 141, 157, 226, 249, 323, 392, 414, 450, 468, 575, 602, 725, 774], "highest_polar_longitudinal_frequency_cm-1": 750}, "measured": ["The measured highest Raman-active phonon that isn't an LO mode is 783 cm⁻¹, at room temperature, by Raman scattering, on a polycrystal (Errandonea et al., Inorganic Chemistry, 2016).", "The measured static permittivity is 19.3, by microwave dielectric measurement, on a sintered ceramic (Zhou et al., Journal of the American Ceramic Society, 2008).", "A measured frequency includes anharmonicity, which a harmonic one leaves out, and a mode that the measurement doesn't see can lie higher.", "A static permittivity can change greatly with temperature where a phonon is soft."], "ground_state": {"method": "r²SCAN", "program": "dft", "energy_above_hull_meV_per_atom": 0, "magnetic_order": "none"}, "notes_on_the_results": {"notes": ["Of the 14.9 that the ions add to the mean permittivity, 3.70 comes from the vibration at 155 cm⁻¹ (kinetic energy 42% O, 37% Bi and 21% Sb), 2.48 from that at 78 cm⁻¹ (44% Bi, 39% Sb and 17% O) and 2.17 from that at 257 cm⁻¹ (78% O and 22% Sb). The polar vibrations' mean frequency, weighted by what each adds and taken over inverse squares, is 147 cm⁻¹.", "The lowest optical vibration's kinetic energy is 99% Bi, and the highest one's 100% O.", "The structure's symmetry forbids piezoelectricity.", "The remaining notes are on the crystal's structure and ground state.", "Without spin–orbit coupling, a wide gap in r²SCAN of an oxide of Bi is typically within about 10% of the measured edge of absorption."]}, "run_times": {"this_property": ["r²SCAN DFPT Γ-point phonons, permittivity and Born charges with their ground state (12 atoms, 60 k-points, 96-point k-mesh for the field's response in a reduced basis): 3.9 min on 16 vCPUs (AMD EPYC)."]}}